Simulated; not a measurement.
{"material": "amorphous Ti₅₀Al₂₀Te₃₀ oxide", "nominal_atomic_percent": {"Al": 6.9, "O": 65.52, "Te": 10.34, "Ti": 17.24}, "how_its_cells_were_made": "The learned potential PET-MAD-S 1.6 cooled 6 melts of about 98 atoms (starting temperature 3200 to 3600 K) at 69 to 80 K/ps, with its pressure corrected to DFT's, to 45% of their starting temperature, and then to 300 K in a few ps. VASP, in r²SCAN+rVV10 without spin, then relaxed each glass's atoms and volume at 0 K. Springs kept the hot anions from pairing. So fast a quench leaves more disorder than a real glass has, and the composition may really crystallise or unmix.", "cells": 6, "density": {"method": "The volume that VASP's r²SCAN+rVV10 gave after the learned potential's quench.", "known_error": "It was 4% from the measured density (root mean square) in 45 oxide glasses and dense films.", "g_per_cm3": 4.31}, "thermal_conductivity": {"method": "Calculated by the harmonic theory of Allen and Feldman, in r²SCAN+rVV10 without spin, by our plane-wave PAW DFT code. That relaxed each cell's atoms again at its volume, to 0.003 eV/Å, and found its force constants by perturbation theory, at 500 eV and Γ. They were interpolated to 4×4×4 wavevectors, with the long-ranged forces of the Born charges. A mode's diffusivity sums its couplings to the others by the heat flux, and we gave that sum's delta function a Gaussian's standard deviation of 1.2 meV, which is four spacings of the lower half of the modes. The modes have Bose–Einstein statistics, and the structure is frozen at every temperature. Anharmonicity, the long free paths of sound waves, any electrons' heat and a film's interfaces are left out.", "known_error": "It usually reads low, and it failed its check on films. For about 55 bulk oxide glasses at room temperature, it gave a median 0.8 of the measured value, and 0.65 to 1.1 for eight in ten. About a quarter of those were measured as diffusivities, which we multiplied by our own heat capacities. For 19 oxide and nitride films the median was 0.8 too, but that range was 0.5 to 1.6, and it predicted the changes between one laboratory's films no better than assuming none. In–Zn and In–Ga–Zn oxides read 0.45 to 0.75, and no oxide of Hf or Zr could be checked. Other temperatures are nearly unchecked, and the cold values can be much lower still, as Si₃N₄'s was at 100 K.", "numerical_tests": "In tests on three to fourteen oxide cells each, other k-points, a higher cutoff or HSE06 moved the value at 300 K by under 2%. Twice the atoms moved Al₂O₃'s by 2%, and SiO₂'s by −1 ± 8%. VASP's force constants, with our own sum, agreed within 3% in two cells.", "cautions": ["Some of these results are doubtful; see the notes after them."], "at_300_k_w_per_m_k": 0.845, "its_standard_error_over_the_cells": 0.02, "by_cell_at_300_k_w_per_m_k": {"1": 0.823, "2": 0.853, "3": 0.832, "4": 0.861, "5": 0.904, "6": 0.795}, "thermal_diffusivity_at_300_k_mm2_per_s": 0.365, "by_temperature_w_per_m_k": {"100 K": 0.396, "150 K": 0.564, "200 K": 0.688, "250 K": 0.778, "300 K": 0.845, "400 K": 0.93, "500 K": 0.979, "600 K": 1.01}, "notes_on_the_results": {"cautions": ["In cell 3, some interpolated modes away from Γ are imaginary, and are left out.", "In cell 3, halving or doubling the Gaussian changes the value at 100 K by 11%."]}}, "minimum_thermal_conductivity": {"method": "Cahill and Pohl's formula, for comparison, with the speeds of sound from Voigt's averages of VASP's r²SCAN+rVV10 elastic constants. For those a learned potential proposed how the ions follow a strain.", "known_error": "For about 75 oxides and nitrides, the value at 300 K was a median 1.0 times the measured one, and 0.7 to 1.6 for eight in ten. Such cells' Young's moduli average about a fifth under the measured ones, so the speeds are probably a tenth low.", "longitudinal_and_transverse_speeds_km_per_s": [5.02, 2.81], "at_300_k_w_per_m_k": 0.96, "at_high_temperature_w_per_m_k": 1.1}, "thermodynamics": {"method": "Our harmonic sums over the same r²SCAN+rVV10 modes of our DFT code, at constant volume.", "known_error": "They weren't checked against measurements. They leave out anharmonicity, expansion, the glass transition and the configurational entropy.", "heat_capacity_j_per_g_k": {"100 K": 0.21, "150 K": 0.324, "200 K": 0.414, "250 K": 0.484, "300 K": 0.536, "400 K": 0.605, "500 K": 0.645, "600 K": 0.67}, "vibrational_entropy_at_300_k_j_per_k_and_mole_of_atoms": 18.5, "zero_point_energy_mev_per_atom": 73.9}, "vibrations": {"method": "Our sums over the same harmonic r²SCAN+rVV10 modes and Allen–Feldman diffusivities of our DFT code, with the cells pooled. A participation ratio is 1 where all atoms share a mode's energy equally.", "known_error": "They weren't checked against measurements. In four cells of various glasses, VASP's wavenumbers agreed within about 5 cm⁻¹ (root mean square). So small a cell describes the lowest band poorly, and overstates a localised mode's participation ratio.", "columns": ["per cent of the modes", "their mean diffusivity in mm²/s", "per cent of the conductivity at 300 K", "their mean participation ratio at Γ", "per cent of the infrared intensity at Γ, by the Born charges of every cell"], "by_wavenumber_per_cm": {"0 to 100": [8.2, 0.575, 17.5, 0.22, 1.3], "100 to 200": [15.8, 0.403, 22.9, 0.41, 4.7], "200 to 300": [17.3, 0.39, 22.6, 0.45, 10.4], "300 to 400": [14.3, 0.328, 14.2, 0.43, 15.2], "400 to 500": [12.2, 0.279, 8.8, 0.36, 15.9], "500 to 600": [10.3, 0.25, 5.6, 0.29, 19.0], "600 to 700": [8.6, 0.259, 4.0, 0.27, 17.1], "700 to 800": [6.3, 0.293, 2.6, 0.24, 8.9], "800 to 900": [5.1, 0.256, 1.5, 0.17, 5.1], "900 to 1000": [1.8, 0.17, 0.3, 0.07, 2.2], "1000 to 1100": [0.1, 0.046, 0.0, 0.02, 0.1]}}, "dielectric_response": {"method": "Perturbation theory in r²SCAN+rVV10 by our DFT code, on a shifted 2×2×2 mesh, with the ions' part from the harmonic modes at Γ. One soft mode can dominate that part in a cell, so these are medians over every cell.", "known_error": "These weren't themselves checked against measurements. In 356 oxide cells both constants were a median 2% above those of a method in VASP, whose static constant erred by about 25% against measured oxides. That one was 1.6 to 1.8 times too high for five of nine films with much La or Zr, and only 0.4 to 0.6 of the four highest measured constants, those of Nb₂O₅, SrTa₂O₆, LaLuO₃ and a bismuth borate.", "electronic_dielectric_constant": 4.52, "static_dielectric_constant": 21.9, "mean_born_charges_e": {"Al": 3.22, "O": -2.32, "Te": 4.44, "Ti": 4.87}}, "run_times": ["r²SCAN+rVV10 relaxation, perturbation theory with a field and Allen–Feldman sums in our DFT code, 6 runs (96 to 101 atoms): 480 to 610 s each on 16 vCPUs (AMD EPYC)."]}